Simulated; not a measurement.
{"formula": "Ba4PtTi2O10", "space_group": "Cmce", "property": "point defect", "of": {"defect": "Ti vacancy"}, "method": {"name": "r²SCAN supercell at one k-point, searched from several starting structures in PBEsol, corrected for its size, and set against HSE06's band edges", "program": "VASP 6.6.1, with our DFT code for the band edges and the permittivity, and pydefect 0.10.1 for the correction"}, "notes": ["Charges from +4 to −4 were calculated, in a supercell of 102 atoms whose images lie 11.0 Å apart. There, at one mean-value k-point, away from Γ, VASP relaxed 69 defect structures with PBEsol, and then, with r²SCAN, the best at each charge that the defect held. A relaxation stops, often at its first step in the second functional, once it is predicted to gain under 4 meV more in the first or 8 meV in the second, and that gain is counted. One that runs out of steps may have up to 50 meV left. The size correction (after Kumagai and Oba) uses a static permittivity of 17 to 35 by axis.", "The remaining notes are on the crystal's structure and ground state.", "In our tests on compounds of Rh, Ir, Pd, Pt or Au with oxygen or a halogen, the gap in r²SCAN was typically 30 to 50% narrower than HSE06's, which may itself be too wide.", "With spin–orbit coupling a gap in r²SCAN is usually too narrow, so it needn't be nearer the real one than the gap without."], "caution": "Some of these results are doubtful; see the notes after them.", "structure": {"cell": {"a": 5.786, "b": 13.403, "c": 13.134}, "sites": [["Ba", "8f", 0, 0.0306, 0.3593], ["Ba", "8f", 0, 0.2346, 0.1049], ["Pt", "4a", 0, 0, 0], ["Ti", "8f", 0, 0.1368, 0.8444], ["O", "8e", 0.25, 0.3767, 0.25], ["O", "8f", 0, 0.0352, 0.151], ["O", "8f", 0, 0.2302, 0.351], ["O", "16g", 0.2251, 0.1095, 0.9615]], "relaxed_in": "r²SCAN", "starting_structure": "a calculated one from the Materials Project"}, "values": {"host_band_gap_eV": 3.71, "stable_charges": null, "transition_levels": [{"charges": "+2/+1", "above_valence_band_eV": null, "below_conduction_band_eV": null}, {"charges": "+1/0", "above_valence_band_eV": null, "below_conduction_band_eV": null}, {"charges": "0/-1", "above_valence_band_eV": null, "below_conduction_band_eV": null}, {"charges": "-1/-2", "above_valence_band_eV": null, "below_conduction_band_eV": null}, {"charges": "-2/-3", "above_valence_band_eV": null, "below_conduction_band_eV": null}, {"charges": "-3/-4", "above_valence_band_eV": null, "below_conduction_band_eV": null}], "formation_energy_with_fermi_level_at_valence_band_top_eV": {"+2": null, "+1": 2.99, "0": null, "-1": 4.67, "-2": null, "-3": 7.47, "-4": null}, "formation_energy_with_fermi_level_in_mid_gap_eV": null, "growth_for_these_energies": {"favours_the_defect": "most", "chemical_potentials_from_elements_at_0_K_eV": {"Ti": -9.39}, "in_equilibrium_with": ["O₂ gas at 1000 K and 1 bar", "solid Ba₄PtO₆ from the Materials Project"]}, "opposite_growth": {"chemical_potentials_from_elements_at_0_K_eV": {"Ti": -7.87}, "in_equilibrium_with": ["elemental Pt", "solid Ba₂TiO₄ from the Materials Project", "solid BaTiO₃ from the Materials Project"], "adds_to_formation_energy_eV": 1.52}, "unpaired_electrons": {"+2": 0, "+1": 1, "0": 2, "-1": 1, "-2": 2, "-3": 1, "-4": null}}, "ground_state": {"method": "r²SCAN", "program": "our DFT code", "energy_above_hull_meV_per_atom": 0, "magnetic_order": "none"}, "notes_on_the_results": {"notes": ["Aligned by the mean electrostatic potential, HSE06's valence-band top lies 0.85 eV below r²SCAN's, and its conduction-band bottom 0.46 eV above r²SCAN's, whose gap is 2.40 eV with the supercell's settings. These values leave out spin–orbit coupling, which narrows the ground state's gap by 0.11 eV. Unless it is said below, a deep level stays put while those edges move, so its depth changes by that edge's shift.", "At a charge of −4, its 5 nearest O (at first 1.78 to 2.05 Å away) move by 0.2 to 0.4 Å outwards. At a charge of −3, with one unpaired electron and 63% of the atoms' spin on one Pt and one O, its 5 nearest O (at first 1.78 to 2.05 Å away) move by 0.2 to 0.4 Å outwards. At a charge of −2, with two unpaired electrons and 58% of the atoms' spin on one O and one Pt, its 5 nearest O (at first 1.78 to 2.05 Å away) move about 0.2 Å outwards. At a charge of −1, with one unpaired electron and 78% of the atoms' spin on one Pt and two O, one O atom nearby moves 1.2 Å, and then has 1 O at 1.48 Å, while one other O atom moves 0.6 Å. At a charge of 0, with two unpaired electrons and 78% of the atoms' spin on one Pt and three O, one O atom nearby moves 1.2 Å, and then has 1 O at 1.47 Å.", "At a charge of +4 it or the atoms near it can rearrange, but the best such structure that was found seems to miss being stable by 0.75 eV (which isn't settled) where it comes nearest: one O atom nearby moves 2.1 Å, into the empty site, and then has 2 O at 1.41 to 1.46 Å.", "At a charge of −2 at least one starting structure didn't settle, or rearranged the whole cell, and is left out. At a charge of −2 or above, the vacancy's holes can bond the anions around it in many ways. So further starting structures brought those anions together, or moved one towards the empty site. The most promising new structures, if any, were also relaxed in r²SCAN, and count where it finds them clearly lower. A still lower one isn't ruled out.", "This method gives each carrier all of its band edge's move from r²SCAN to HSE06, or none of it, though a carrier may really take a part. Carriers that several atoms near the defect share are given none, which may leave the calculated state too low at a charge of +4, +2, +1, 0, −1, −2 and −3. Carriers in a wide orbital are given all of it, which raises the calculated state by 1.7 eV at a charge of +4, and may be too much. So the energy at a charge of +4, +2, 0 or −2 turns on that, and isn't settled. That leaves the list of stable charges and the levels (+2/+1), (+1/0), (0/−1), (−1/−2) and (−2/−3) unsettled.", "With the Fermi level at the conduction-band bottom, Pt on Ti's site and a distant vacancy of Pt together seem to cost less, so there this vacancy may turn into such a pair.", "These numbers aren't settled, and are only for information. With the Fermi level at the valence-band top, the formation energy came out at 3.28 eV at a charge of +4, 2.54 eV at +2, 3.63 eV at 0 and 5.89 eV at −2.", "O₂ is taken as no richer than at 1000 K and 1 bar, and all else is at 0 K. With the Fermi level near enough to the conduction-band bottom its energy is below zero, so it would form until it had pushed the Fermi level back.", "The size correction reaches 1.6 eV, so the energy at a charge of −4 is less sure. By this method, the last hole at a charge of +2 and +1 is bound hardly more deeply, if at all, than one that traps itself in the perfect crystal, which gains 0.55 eV with its self-interaction avoided. So it may belong or pass to the host, and those charges may not be stable. Its structure at a charge of +2 and +1 isn't described here, and may differ by bonds that are broken or made. Each charge's spin was chosen at a k-point that splits degenerate levels, and in PBEsol unless another came close there, so a higher one may be the true one. Only the nearest neighbours are listed, so longer bonds may be left out. In such a compound of Pt and Ti, HSE06's gap may be too wide as well as too narrow, and the levels' depths err with it. The edges' error also passes into the formation energies of charged states, and of those with a shallow or localised carrier.", "Separate calculations, on this crystal or similar ones, suggest that, at a charge of −4, the vacancy may have a lower structure than this search found, in which an atom of another element has left its own site for the empty one. So the values that this is estimated to change most aren't given, and others may be off by some tenths of an eV. The other values and notes are for the structures that were found, which may persist behind a barrier that wasn't calculated.", "The remaining notes are on the crystal's structure and ground state.", "The ground state's band edges weren't searched for again with spin–orbit coupling, so its gap with that may be too wide."], "on_the_method": {"known_error": "This sort of defect wasn't checked systematically, but donors' levels deeper than 0.1 eV were 0.4 eV from measured ones on average, and anion vacancies' 0.6 eV; formation energies were 0.5 eV off for Schottky and Frenkel pairs, nearly all in halides, and a like calculation of neutral oxygen vacancies was 0.8 eV off."}}, "run_times": {"this_property": ["Our DFT code, HSE06 single point with band energies (34 atoms, 24 k-points, bands at 1 k-point): 3.3 min on 32 vCPUs (AMD EPYC).", "Our DFT code, r²SCAN single point with band energies (34 atoms, 75 k-points, bands at 4 k-points): 15 s on 16 vCPUs (AMD EPYC).", "Our DFT code, r²SCAN DFPT Γ-point phonons, permittivity and Born charges with their ground state (34 atoms, 30 k-points, further k-points of its own for the field's response): 3.3 min on 16 vCPUs (AMD EPYC).", "pydefect, finite-size charge corrections, 62 runs: 2 to 3 s each on 4 vCPUs (AMD EPYC), summing to 2.7 min.", "Its runs, timed or not, include those on the perfect crystal, and any on an element, but not those behind its hull of competing phases."]}}